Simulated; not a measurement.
{"formula": "Ca2SiO4", "space_group": "I4/mmm", "property": "lattice thermal conductivity", "of": {"temperature_K": 600}, "method": {"name": "the phonons' Boltzmann equation with three-phonon, four-phonon and isotope scattering, and wave-like tunnelling between branches, on forces from r²SCAN", "program": "The DFT code, phono3py 4.13 and FourPhonon 1.3, with our own scripts for the force constants", "known_error": "In our test of r²SCAN near 300 K on 44 crystals that are bonded in three dimensions, it lay typically 13% above single crystals' measured values and 50% above polycrystals', and one in ten was off by a factor of 2."}, "notes": ["The crystal is taken as perfectly ordered, and any mixing of its elements on one kind of site, as in a solid solution, would usually lower the conductivity, and greatly if their masses differ widely.", "The conductivity is a mean over directions, for the perfect lattice as it is at 0 K, whether or not that survives to this temperature.", "The force constants were fitted to the forces in 98 randomly displaced supercells, with Born charges found by perturbation theory with r²SCAN.", "The strongest bonds set the cubic forces' share, which says little of a loosely held atom.", "The carriers' medians are weighted by the heat that each mode carries, and that of the free path needn't be the product of the other two. These medians follow whichever modes still carry the heat, so more scattering can raise them.", "Branches are counted from the lowest at each wavevector.", "The phonons' mesh has 1,690 wavevectors, and a listed mode's share of the heat is that of all its equivalent wavevectors together. The modes nearest Γ also stand for the longer waves that the mesh misses, so their shares, and those of the lowest frequencies, depend on the mesh.", "Tunnelling between branches is in the conductivity, and is left out of the shares of the heat and of the medians.", "The grains' walls are taken to scatter every phonon. The values by axis within one grain have the bulk crystal's tunnelling.", "An element's sites are numbered in the order in which the structure lists them.", "Wavevectors q are in the reciprocal axes of the conventional cell.", "The remaining notes are on the crystal's structure and ground state.", "The gap in r²SCAN is typically 20 to 30% too narrow, by our tests."], "values": {"conductivity_W_per_m_K": 7.9, "conductivity_by_axis_W_per_m_K": {"a": 8.7, "b": 8.7, "c": 6.3}, "isotopically_pure_conductivity_W_per_m_K": 7.9, "conductivity_in_100_nm_grains_W_per_m_K": 6.5, "conductivity_by_axis_within_one_100_nm_grain_W_per_m_K": {"a": 7.4, "b": 7.4, "c": 4.8}, "frequency_below_which_heat_is_carried_in_100_nm_grains_cm-1": {"50%": 164, "90%": 529}, "percent_of_heat_by_the_lowest_three_branches_in_100_nm_grains": 57, "lattice_thermal_diffusivity_mm2_per_s": 2.2, "isochoric_heat_capacity_MJ_per_m3_K": 3.58, "heat_carriers": {"median_free_path_nm": 11, "median_speed_km_per_s": 4.7, "median_lifetime_ps": 2.4, "percent_of_heat_capacity_that_carries_half_the_heat": 1.6}, "frequency_below_which_heat_is_carried_cm-1": {"50%": 139, "90%": 504}, "percent_of_heat_by_frequency_cm-1": {"0 to 100": 33, "100 to 200": 32, "200 to 300": 12, "300 to 400": 7, "400 to 500": 6, "500 to 600": 6, "over 600": 4}, "percent_of_heat_by_branch": {"1": 20, "2": 23, "3": 22, "4": 2, "5": 3, "6": 1, "7 to 21": 30}, "modes_that_carry_the_most_heat": [{"branch": 3, "at": "q = (1/13, 0, 1/5)", "equivalent_wavevectors": 8, "frequency_cm-1": 83, "speed_km_per_s": 8.8, "lifetime_ps": 9.0, "percent_of_heat": 4.1}, {"branch": 3, "at": "q = (1/13, 0, 0)", "equivalent_wavevectors": 4, "frequency_cm-1": 62, "speed_km_per_s": 8.5, "lifetime_ps": 8.7, "percent_of_heat": 2.4}, {"branch": 2, "at": "q = (1/13, 0, 1/5)", "equivalent_wavevectors": 8, "frequency_cm-1": 54, "speed_km_per_s": 5.8, "lifetime_ps": 12, "percent_of_heat": 2.3}, {"branch": 2, "at": "q = (1/13, 0, 0)", "equivalent_wavevectors": 4, "frequency_cm-1": 45, "speed_km_per_s": 6.0, "lifetime_ps": 15, "percent_of_heat": 2.1}, {"branch": 1, "at": "q = (1/13, 0, 0)", "equivalent_wavevectors": 4, "frequency_cm-1": 39, "speed_km_per_s": 5.4, "lifetime_ps": 18, "percent_of_heat": 2.0}, {"branch": 3, "at": "q = (1/13, 1/13, 1/5)", "equivalent_wavevectors": 8, "frequency_cm-1": 108, "speed_km_per_s": 8.7, "lifetime_ps": 4.9, "percent_of_heat": 2.0}, {"branch": 3, "at": "q = (2/13, 1/13, 1/5)", "equivalent_wavevectors": 16, "frequency_cm-1": 150, "speed_km_per_s": 7.7, "lifetime_ps": 2.8, "percent_of_heat": 1.5}, {"branch": 1, "at": "q = (0, 0, 1/5)", "equivalent_wavevectors": 2, "frequency_cm-1": 31, "speed_km_per_s": 5.3, "lifetime_ps": 37, "percent_of_heat": 1.4}], "heat_capacity_weighted_anharmonic_linewidth_percent_of_frequency": 3.8, "cubic_forces_at_classical_thermal_displacements_percent_of_harmonic": 17, "four_phonon_percent_of_heat_carrying_phonons_scattering": 13, "tunnelling_percent_of_conductivity": 9}, "structure": {"cell": {"a": 3.567, "c": 11.637}, "sites": [["Ca", "4e", 0, 0, 0.3538], ["Si", "2a", 0, 0, 0], ["O", "4c", 0, 0.5, 0], ["O", "4e", 0, 0, 0.1553]], "relaxed_in": "r²SCAN", "starting_structure": "a calculated one from the Materials Project"}, "ground_state": {"method": "r²SCAN", "program": "dft", "energy_above_hull_meV_per_atom": 153, "magnetic_order": "none"}, "notes_on_the_results": {"notes": ["The conductivity would be 15% higher without four-phonon scattering, and 1% lower in the relaxation-time approximation.", "Our own correction for the longest sound waves, which phono3py's mesh samples poorly, gives 8% of the conductivity.", "Tunnelling isn't calculated again for the mean values without four-phonon scattering, with one isotope of each element and in grains, but is held at 0.73 W/(m K).", "By the fitted force constants, the lowest optical mode at Γ is 203 cm⁻¹, moving the atoms mostly perpendicular to c, with 100% of its kinetic energy on Ca; and the lowest mode of the waves that double the cell, at the zone-boundary point q = (0, 0, 1), is 115 cm⁻¹, moving the atoms mostly perpendicular to c, with 41% of its kinetic energy on Ca, 39% on O (24% on O1 and 16% on O2) and 19% on Si.", "A separate calculation of its harmonic spectrum, by frozen waves, found no imaginary mode at its own wavevectors.", "The remaining notes are on the crystal's structure and ground state.", "The crystal lies 153 meV per atom above another structure of this formula, a measured one (COD 9014595) in space group Pnma."]}, "run_times": {"this_property": ["Drawing of randomly displaced supercells: 1 s on 4 vCPUs (Intel Xeon).", "r²SCAN single point, 102 runs: from 6 s (28 atoms, 2×2×2 k-mesh) to 19 s (35 atoms, 15 k-points) on 4 vCPUs (AMD EPYC), summing to 17 min.", "r²SCAN DFPT permittivity and Born charges with their ground state (7 atoms, 147 k-points, further k-points of its own for the field's response): 8 s on 4 vCPUs (AMD EPYC).", "phono3py and FourPhonon, phonon Boltzmann transport with three-phonon scattering and randomly sampled four-phonon processes, after a fit of force constants to given forces (7 atoms, 1,690 three-phonon q-points): 3.9 min on 16 vCPUs (AMD EPYC).", "Together these used 2.2 vCPU-hours."]}}